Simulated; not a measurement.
{"formula": "CuP3O9", "space_group": "Cc", "property": "surface energy and band edges", "of": {"face": "(1 1 1)", "terminations": ["O, with half a plane of O at 0.17 Å and O at 1.16 Å beneath it as cut", "O, with O at 0.31 Å, half a plane of O at 0.47 Å and O at 1.22 Å beneath it as cut"]}, "method": {"name": "r²SCAN on a slab, with HSE06 for the band edges that are marked so", "program": "dft"}, "notes": ["The cut isn't flat, but goes round some atoms.", "The cut breaks 5.0 Cu–O (1.94 to 1.96 Å) and 1.3 P–O (1.58 Å) bonds per nm², for the two new faces together.", "The slab's two sides differ, so its energy and stress are their means, and any pair of numbers is in the order of the terminations.", "The slab is bare and stoichiometric. A learned potential (PET-OMat) chose its cut and starting positions, from which r²SCAN relaxed it, with its middle held.", "The remaining notes are on the crystal's structure and ground state.", "r²SCAN can choose the wrong magnetic order, or give one to a crystal that really has none."], "caution": "Some of these results are doubtful; see the notes after them.", "structure": {"cell": {"a": 12.91, "b": 6.388, "c": 9.269, "beta": 126.81}, "sites": [["Cu", "4a", 0, 0.2398, 0], ["P", "4a", 0.1345, 0.1022, 0.8203], ["P", "4a", 0.2435, 0.4534, 0.7368], ["P", "4a", 0.3646, 0.086, 0.6791], ["O", "4a", 0.0211, 0.1115, 0.8257], ["O", "4a", 0.1211, 0.038, 0.1813], ["O", "4a", 0.1546, 0.4017, 0.0852], ["O", "4a", 0.1629, 0.3303, 0.7866], ["O", "4a", 0.2659, 0.0539, 0.01], ["O", "4a", 0.2802, 0.2855, 0.6477], ["O", "4a", 0.3584, 0.4602, 0.4103], ["O", "4a", 0.3975, 0.0235, 0.3444], ["O", "4a", 0.4754, 0.1461, 0.6769]], "relaxed_in": "r²SCAN", "starting_structure": "a calculated one from the Alexandria database", "slab": {"atoms": 130, "thickness_A": 19.2, "surface_cell": {"a": 7.2, "b": 11.26, "gamma": 79.0}}}, "values": {"mean_surface_energy_J_per_m2": null, "ionisation_energy_eV": null, "electron_affinity_eV": null}, "ground_state": {"method": "r²SCAN", "program": "dft", "energy_above_hull_meV_per_atom": 20, "magnetic_order": "ferromagnetic", "kind_of_order_is_decided_in_this_method": false}, "notes_on_the_results": {"notes": ["The slab, or the cell that it's set against, may not have kept the crystal's state of spins and orbitals, since the slab has under a quarter of that cell's gap. So its figures are unreliable, and none is given as a value.", "The remaining notes are on the crystal's structure and ground state.", "The magnetic order is undecided, since the lowest states are too close to rank with confidence.", "The gap depends on the order: in r²SCAN and on the same k-points, another state, with opposed spins and no net moment, has a gap that is 0.15 eV wider.", "Without a U, the gap in r²SCAN of a compound with moments on an open d shell can be several times too narrow."], "on_the_method": {"known_error": "None applies, since it gives no value."}}, "run_times": {"this_property": ["The learned potential PET-OMat, first guess at the structure, which DFT may not use (26 atoms): 10 s on 4 vCPUs (Intel Xeon).", "The learned potential PET-OMat, screening and relaxations of candidate slabs, 5 runs: from 2.0 min (at most 96 atoms, 1 face) to 8.7 min (at most 200 atoms, 6 faces) on 16 vCPUs (AMD EPYC), summing to 22 min.", "r²SCAN single point, 35 runs (spin-polarised): from 13 s (26 atoms, 45 k-points) to 22 min (130 atoms, 40 k-points, cell with vacuum) on 16 vCPUs, summing to 2.9 h.", "r²SCAN relaxation in a fixed cell, 15 runs (spin-polarised, cell with vacuum): from 66 s (52 atoms, 6 k-points, 8 steps) to 27 min (130 atoms, 20 k-points, 9 steps) on 16 vCPUs, summing to 90 min.", "HSE06 single point with band energies (26 atoms, 30 k-points, bands at 5 k-points, spin-polarised): 81 s on 16 vCPUs (AMD EPYC).", "r²SCAN single point with band energies, 3 runs (spin-polarised): from 9 s (26 atoms, 30 k-points, bands at 1 k-point) to 42 min (130 atoms, 40 k-points, bands at 17 k-points, cell with vacuum) on 16 vCPUs, summing to 61 min.", "HSE06 single point, 5 runs (spin-polarised, cell with vacuum): from 5.1 min (52 atoms, 9 k-points) to 11 min (78 atoms, 6 k-points) on 16 vCPUs, summing to 35 min.", "Together these used 103 vCPU-hours.", "These runs were for 6 cuts of its faces together."]}}